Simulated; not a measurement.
{"formula": "Ca4Mn3RuSi4", "space_group": "P-4m2", "property": "electric field gradients and quadrupole couplings", "method": {"name": "r²SCAN", "program": "dft", "known_error": "In our tests on 74 crystals, none a known magnet or with a U, 83 quadrupole couplings lay typically 10% from the measured ones, but small ones can be far off, and in four salts with nearly degenerate d orbitals Fe's Mössbauer splittings were mostly 1.6 to 3 times too large."}, "notes": ["The gradients are for atoms at rest. Vzz is the tensor's principal value of largest size. A coupling is the size of eQVzz/h, for the isotope's tabulated quadrupole moment Q (Stone, IAEA, INDC(NDS)-0833, 2021). A site's number counts its element's sites in the structure's order.", "The gradients are those of the magnetic state, whose order, uneven filling of the orbitals or slight distortion can give a site a gradient or an asymmetry that the structure's symmetry forbids. Where it makes a site's atoms differ, the largest is given. An NQR line leaves out the hyperfine field of that order, which would split it.", "The remaining notes are on the crystal's structure and ground state.", "r²SCAN can give a metal moments that are too large, or that the real one lacks, and can choose the wrong order."], "caution": "The crystal's structure or ground state is in some doubt; see the notes after the results.", "structure": {"cell": {"a": 4.151, "c": 14.062}, "sites": [["Ca", "2g", 0, 0.5, 0.1693], ["Ca", "2g", 0, 0.5, 0.6619], ["Mn", "1a", 0, 0, 0], ["Mn", "1b", 0.5, 0.5, 0], ["Mn", "1c", 0.5, 0.5, 0.5], ["Ru", "1d", 0, 0, 0.5], ["Si", "2g", 0, 0.5, 0.4068], ["Si", "2g", 0, 0.5, 0.8941]], "relaxed_in": "r²SCAN", "starting_structure": "a calculated one, made by putting other elements into a structure from the Materials Project or the Crystallography Open Database and relaxing it with the learned potential PET-OMat"}, "values": {"sites": {"Ca1": {"Vzz_1e21_V_per_m2": 0.65, "asymmetry": 0.14, "isotope": "43Ca", "quadrupole_coupling_size_MHz": 0.64, "highest_NQR_line_MHz": 0.137}, "Ca2": {"Vzz_1e21_V_per_m2": -0.8, "asymmetry": 0.33, "isotope": "43Ca", "quadrupole_coupling_size_MHz": 0.792, "highest_NQR_line_MHz": 0.168}, "Mn1": {"Vzz_1e21_V_per_m2": 1.55, "asymmetry": 0.0, "Vzz_axis": "along c", "isotope": "55Mn", "quadrupole_coupling_size_MHz": 12.4, "highest_NQR_line_MHz": 3.71}, "Mn2": {"Vzz_1e21_V_per_m2": 1.4, "asymmetry": 0.0, "Vzz_axis": "along c", "isotope": "55Mn", "quadrupole_coupling_size_MHz": 11.2, "highest_NQR_line_MHz": 3.35}, "Mn3": {"Vzz_1e21_V_per_m2": 3.6, "asymmetry": 0.0, "Vzz_axis": "along c", "isotope": "55Mn", "quadrupole_coupling_size_MHz": 28.7, "highest_NQR_line_MHz": 8.62}, "Ru": {"Vzz_1e21_V_per_m2": 2.03, "asymmetry": 0.0, "isotope": "101Ru", "quadrupole_coupling_size_MHz": 22.6, "highest_NQR_line_MHz": 6.78}, "Si1": {"Vzz_1e21_V_per_m2": 0.66, "asymmetry": 0.63}, "Si2": {"Vzz_1e21_V_per_m2": 0.8, "asymmetry": 0.02}}}, "ground_state": {"method": "r²SCAN", "program": "dft", "energy_above_hull_meV_per_atom": 34, "magnetic_order": "ferrimagnetic", "kind_of_order_is_decided_in_this_method": false}, "notes_on_the_results": {"notes": ["By Löwdin's projections, Mn1's d orbitals hold 5.56 electrons, and dxy + dx²−y² − (dxz + dyz)/2 − dz² is +0.04, with z along the axis of Vzz; Mn2's d orbitals hold 5.56 electrons, and dxy + dx²−y² − (dxz + dyz)/2 − dz² is +0.03, with z along the axis of Vzz; Mn3's d orbitals hold 5.70 electrons, and dxy + dx²−y² − (dxz + dyz)/2 − dz² is 0.00, with z along the axis of Vzz. These counts move charge from anions to cations, so they compare only between sites with like neighbours, and to about 0.03 electron. A positive imbalance makes Vzz more positive, but uneven p orbitals, which aren't counted, often outweigh it.", "At Ca1, Ca2, Ru, Si1 and Si2, a coarser mesh of k-points may change the gradient by up to a quarter, or by 0.04 × 10²¹ V/m² where it is small.", "The remaining notes are on the crystal's structure and ground state.", "The magnetic order is undecided, since the lowest states are too close to rank with confidence."]}, "run_times": {"this_property": ["r²SCAN single point with electric field gradients, 2 runs (12 atoms, spin-polarised): 45 s (392 k-points) and 53 s (726 k-points) on 16 vCPUs (AMD EPYC).", "r²SCAN single point (12 atoms, 392 k-points, spin-polarised): 61 s on 16 vCPUs (AMD EPYC).", "Together these used 42 vCPU-minutes."]}}